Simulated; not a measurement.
{"formula": "NiFeGaO4", "space_group": "Imma", "property": "magnetic ground state among collinear orders", "method": {"name": "r²SCAN+U (U = 2.4 eV on Ni and 2.5 eV on Fe)", "program": "dft", "known_error": "On oxides and halides with a U in our tests, it told rightly whether a magnet has a net moment or is an antiferromagnet in 158 of 184, missed measured ordered moments by 0.3 μB on average, and gave an order to 10 of 11 that really have none. Its competing phases and elements may have used any of our builds. Put on one zero, their energies agreed within 0.13 meV per atom in nine of ten, but about one magnetic run in fifty ended in another state."}, "notes": ["The moments are spins alone, and a site's is that within a sphere whose radius is about 0.4 of its atom's shortest bond.", "A label such as O1 counts that element's sites, in the structure's order.", "In our tests on oxides, the gap in r²SCAN with a U missed measured ones by 0.5 eV on average, and was about as often too wide as too narrow."], "caution": "Some of these results are doubtful; see the notes after them.", "structure": {"cell": {"a": 5.858, "b": 5.9, "c": 8.32}, "sites": [["Ni", "4c", 0.25, 0.25, 0.25], ["Fe", "4e", 0, 0.25, 0.6309], ["Ga", "4a", 0, 0, 0], ["O", "8h", 0, 0.009, 0.2369], ["O", "8i", 0.231, 0.25, 0.0034]], "relaxed_in": "r²SCAN+U (U = 2.4 eV on Ni and 2.5 eV on Fe)", "starting_structure": "a calculated one from the Materials Project"}, "values": {"magnetic_order": "ferrimagnetic", "kind_of_order_is_decided_in_this_method": true, "net_moment_μB_per_formula_unit": 3.0, "magnetisation_T": 0.49, "site_moments_μB": {"Ni": -1.63, "Fe": 3.78, "O1": 0.08, "O2": 0.09}, "list_of_orders": [{"order": "the ground state's order (spins opposed in none of the Ni–Ni pairs at 2.94 Å, all of the Fe–Ni pairs at 3.45 Å, all at 3.50 Å and none of the Fe–Fe pairs at 3.56 Å)", "energy_meV_per_magnetic_atom": -107}, {"order": "spins opposed in none of the Ni–Ni pairs at 2.94 Å, all of the Fe–Ni pairs at 3.45 Å, none at 3.50 Å and none of the Fe–Fe pairs at 3.56 Å", "energy_meV_per_magnetic_atom": -87}, {"order": "spins opposed in none of the Ni–Ni pairs at 2.94 Å, half of the Fe–Ni pairs at 3.45 Å, all at 3.50 Å and all of the Fe–Fe pairs at 3.56 Å", "energy_meV_per_magnetic_atom": -80}, {"order": "spins opposed in all of the Ni–Ni pairs at 2.94 Å, half of the Fe–Ni pairs at 3.45 Å, half at 3.50 Å and all of the Fe–Fe pairs at 3.56 Å", "energy_meV_per_magnetic_atom": -65}, {"order": "parallel spins", "energy_meV_per_magnetic_atom": 0}]}, "ground_state": {"method": "r²SCAN+U", "program": "dft", "energy_above_hull_meV_per_atom": 18}, "notes_on_the_results": {"notes": ["By their coarse meshes of k-points, the list's energies can be several meV off.", "Spins are parallel out to 2.93 Å, and opposed in all of the Fe–Ni pairs at 3.44 Å and in all at 3.49 Å.", "This is the lowest state found from 14 collinear starts. The list's distances and energies, per Ni or Fe atom, are from rougher runs with fewer k-points, on the structure relaxed from parallel spins. With the two compared states relaxed and with the full k-points, this state lies 111 meV per Ni or Fe atom below parallel spins. The list leaves out further states, from −60 up."]}}